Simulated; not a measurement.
{"material": "amorphous Zn₇₉Ga₂₁ oxide", "family": "amorphous oxide semiconductors", "design": {"base": "Zn", "second": "Ga", "second_percent": 21, "third": null, "third_percent": 0, "fourth": null, "fourth_percent": 0}, "nominal_atomic_percent": {"Ga": 9.98, "O": 52.49, "Zn": 37.53}, "method": "One cell of this glass, which learned potentials quenched from the melt and DFT then relaxed. One cell's values scatter about the glass's. Springs kept the hot anions from pairing. So fast a quench leaves more disorder than a real glass has, and the composition may really crystallise or unmix. VASP then calculated the cells in r²SCAN+rVV10 at one k-point, without spin. A cell counts as relaxed if no force is over 0.15 eV/Å. A learned potential proposes how the ions follow a strain or a field, and directions in which it slides are pinned. That can leave one cell's modulus a fifth too high. The moduli are Voigt's averages, an upper bound. Neighbours are counted within 1.32 times the cation's usual distance to its three nearest anions, and their means are over the cations. The mean bond length averages each kind of bond's median. The formation energy is from the elements' crystals and molecules, whose runs had their own cutoff and k-meshes, with no correction. The electrons' responses are plain r²SCAN's. ε∞ is from our DFT code, by perturbation theory on a 3×3×3 mesh, with the cells as VASP had relaxed them. The ions' part of κ is VASP's, with Born charges from a finite field at one k-point. The spectrum is VASP's, of independent electrons on a 3×3×3 mesh, with the empty bands raised by HSE06's shift. Tauc's line is fitted where α is 30,000 to 200,000 per cm, and no gap is given where it ends well below the cells' lowest transitions. The index is at 633 nm, from our DFT code's ε∞, with that spectrum's dispersion.", "check_against_measurements": {"summary": "Against measurements on dense films and bulk glasses of oxides and oxynitrides, this method's mean error, and its root-mean-square error in a change, were: density 1% low and 5% (45 cases); Young's modulus 18% low and 21% (29 cases); index 1% high and 3% (34 cases); dielectric constant κ 3% low and 37% (76 cases); Tauc gap 13% low and 23% (31 cases, and 1 with no value). Over amorphous materials of all sorts, they were 1% high and 2% for 50 bond lengths, and 1% high and 13% for 53 coordination numbers. No formation energy or thermal conductivity was compared. Those cases had ε∞ from VASP's finite field at one k-point, so the index and κ with our DFT code's ε∞ haven't been compared with measurements.", "properties": {"density": {"bar": "met", "least_change_taken_as_resolved": "12%"}, "Young's modulus": {"bar": "missed, with an error in a change of 21% (23% among films), against a bar of 11% and 64% for predicting no change", "least_change_taken_as_resolved": "26%"}, "refractive index": {"bar": "missed, with an error in a change of 4.1% among films, against a bar of 3.5% and 19% for predicting no change", "least_change_taken_as_resolved": "7%"}, "dielectric constant κ": {"bar": "missed, with an error in a change of 37% (45% among films), against a bar of 15% and 90% for predicting no change", "least_change_taken_as_resolved": "57%"}, "mean bond length": {"bar": "missed, with an error in a change of 2.7% among films, against a bar of 2% and 22% for predicting no change", "least_change_taken_as_resolved": "4%"}, "mean coordination number": {"bar": "missed, with an error in a change of 13% (15% among films), against a bar of 10% and 69% for predicting no change", "least_change_taken_as_resolved": "17%"}}}, "atoms_in_the_cell": {"Ga": 10, "O": 53, "Zn": 38}, "density_g_per_cm3": 5.048, "youngs_modulus_gpa": 73.883, "mean_coordination": 4.146, "mean_bond_length_angstrom": 1.964, "formation_energy_ev_per_atom": -1.621, "static_dielectric_constant": 11.124, "refractive_index": 1.987, "bulk_modulus_gpa": 80.435, "shear_modulus_gpa": 27.427, "electronic_dielectric_constant": 3.757, "hse06_gap_between_levels_at_gamma_ev": 2.716, "failures": [], "structure_from_the_learned_potential": {"cubic_cell_side_angstrom": 11.055, "positions_angstrom": {"Ga": [[5.289, 7.058, 5.243], [3.098, 1.805, 8.224], [9.525, 4.091, 5.18], [7.585, 0.813, 1.439], [9.105, 9.917, 3.15], [0.915, 9.736, 3.913], [2.249, 4.629, 8.968], [3.516, 4.495, 3.824], [9.827, 9.191, 8.546], [2.042, 10.567, 9.887]], "O": [[4.411, 1.971, 9.456], [7.069, 1.636, 8.097], [9.634, 5.855, 5.92], [6.482, 0.171, 5.244], [10.99, 3.574, 4.201], [1.392, 1.52, 1.929], [4.694, 7.425, 6.963], [8.508, 9.914, 9.565], [11.034, 7.832, 8.681], [8.154, 4.275, 0.432], [0.024, 4.011, 1.029], [2.426, 9.272, 8.59], [6.844, 6.882, 8.93], [5.535, 4.548, 9.879], [9.673, 2.089, 9.394], [5.354, 8.349, 3.985], [10.5, 3.039, 6.888], [3.792, 6.027, 4.836], [3.045, 6.248, 8.649], [10.78, 9.819, 2.42], [8.704, 4.912, 3.501], [2.607, 5.007, 2.36], [2.46, 3.445, 7.593], [6.71, 0.891, 10.925], [9.333, 1.318, 1.148], [0.123, 6.637, 3.049], [6.901, 6.199, 5.502], [9.347, 0.054, 4.553], [3.462, 10.761, 11.028], [10.644, 10.483, 7.434], [5.128, 3.599, 4.183], [8.59, 8.437, 7.261], [4.073, 0.27, 3.356], [7.514, 10.276, 2.337], [7.112, 2.075, 2.77], [5.343, 4.247, 7.095], [2.552, 3.171, 4.798], [1.32, 0.306, 4.665], [8.411, 4.703, 8.3], [4.071, 1.284, 6.704], [4.025, 2.535, 1.556], [8.442, 8.544, 4.227], [5.554, 10.111, 8.459], [2.521, 4.093, 10.665], [1.477, 7.189, 0.325], [2.171, 8.765, 2.894], [1.213, 5.841, 6.28], [1.615, 0.937, 8.754], [0.547, 10.206, 10.867], [0.224, 8.754, 5.333], [8.003, 3.083, 5.513], [3.083, 9.623, 5.843], [0.439, 5.136, 9.133]], "Zn": [[10.595, 4.857, 2.676], [8.421, 6.674, 4.282], [11.022, 0.485, 1.1], [4.111, 9.221, 7.484], [9.6, 2.989, 0.194], [4.417, 3.433, 10.98], [8.14, 0.755, 9.587], [1.797, 7.617, 9.457], [2.022, 3.33, 1.38], [7.74, 3.835, 2.211], [3.218, 0.474, 5.151], [10.824, 6.306, 7.569], [2.97, 6.474, 6.613], [1.323, 9.703, 6.811], [0.217, 6.837, 4.916], [0.805, 5.429, 0.06], [5.114, 0.192, 10.126], [7.051, 8.824, 8.742], [3.195, 0.691, 1.611], [3.769, 9.354, 3.82], [6.642, 9.717, 4.105], [10.159, 3.886, 8.728], [0.973, 1.979, 3.807], [0.703, 8.748, 1.073], [4.082, 3.188, 6.084], [9.411, 9.58, 5.843], [10.865, 1.278, 7.973], [1.126, 3.838, 6.026], [5.118, 5.977, 8.45], [8.32, 2.896, 7.441], [5.147, 1.955, 3.086], [7.399, 5.209, 9.999], [5.954, 0.399, 7.035], [5.845, 3.078, 8.615], [7.882, 1.323, 4.574], [6.451, 4.301, 5.448], [1.983, 6.816, 2.436], [7.978, 6.472, 7.275]]}}, "structure_relaxed_by_dft": {"cubic_cell_side_angstrom": 10.985, "positions_angstrom": {"Ga": [[5.277, 6.993, 5.177], [3.058, 1.795, 8.176], [9.5, 4.047, 5.185], [7.507, 0.792, 1.431], [9.035, 9.839, 3.128], [0.91, 9.68, 3.884], [2.257, 4.604, 8.899], [3.528, 4.423, 3.743], [9.782, 9.171, 8.573], [1.984, 10.503, 9.808]], "O": [[4.349, 1.959, 9.433], [7.007, 1.609, 8.07], [9.597, 5.832, 5.888], [6.414, 0.167, 5.201], [10.945, 3.566, 4.141], [1.355, 1.47, 1.889], [4.712, 7.381, 6.904], [8.453, 9.861, 9.615], [0.003, 7.8, 8.633], [8.102, 4.291, 0.479], [0.009, 3.986, 0.989], [2.414, 9.237, 8.49], [6.794, 6.86, 8.939], [5.505, 4.524, 9.871], [9.587, 2.113, 9.298], [5.343, 8.237, 3.867], [10.466, 3.058, 6.812], [3.772, 5.96, 4.777], [3.06, 6.223, 8.586], [10.706, 9.768, 2.385], [8.643, 4.867, 3.499], [2.589, 4.965, 2.306], [2.463, 3.438, 7.503], [6.61, 0.941, 10.865], [9.248, 1.308, 1.105], [0.1, 6.628, 2.955], [6.892, 6.162, 5.491], [9.304, 0.057, 4.526], [3.401, 10.647, 10.966], [10.552, 10.431, 7.385], [5.154, 3.572, 4.157], [8.528, 8.405, 7.278], [4.061, 0.223, 3.332], [7.441, 10.166, 2.293], [7.074, 2.04, 2.782], [5.332, 4.221, 7.083], [2.573, 3.091, 4.721], [1.302, 0.314, 4.66], [8.352, 4.7, 8.265], [4.045, 1.262, 6.672], [3.989, 2.521, 1.61], [8.385, 8.488, 4.23], [5.518, 10.044, 8.424], [2.502, 4.044, 10.591], [1.509, 7.152, 0.316], [2.151, 8.706, 2.838], [1.234, 5.826, 6.198], [1.55, 0.974, 8.723], [0.453, 10.084, 10.718], [0.218, 8.688, 5.303], [7.968, 3.04, 5.511], [3.076, 9.515, 5.764], [0.455, 5.142, 9.054]], "Zn": [[10.485, 4.837, 2.626], [8.387, 6.627, 4.257], [10.921, 0.452, 1.043], [4.108, 9.166, 7.414], [9.511, 2.986, 0.172], [4.397, 3.414, 10.971], [8.08, 0.766, 9.561], [1.827, 7.586, 9.391], [1.964, 3.279, 1.349], [7.643, 3.806, 2.234], [3.201, 0.464, 5.121], [10.775, 6.316, 7.482], [2.98, 6.456, 6.554], [1.304, 9.593, 6.768], [0.218, 6.79, 4.829], [0.812, 5.411, 0.049], [5.052, 0.173, 10.066], [7.01, 8.787, 8.745], [3.168, 0.663, 1.609], [3.754, 9.25, 3.777], [6.579, 9.641, 4.074], [10.112, 3.902, 8.653], [0.95, 1.957, 3.762], [0.681, 8.676, 1.07], [4.082, 3.175, 6.046], [9.335, 9.524, 5.843], [10.778, 1.303, 7.857], [1.174, 3.834, 5.93], [5.1, 5.943, 8.414], [8.228, 2.896, 7.444], [5.128, 1.885, 3.126], [7.353, 5.238, 9.996], [5.909, 0.397, 6.995], [5.798, 3.047, 8.623], [7.844, 1.312, 4.567], [6.448, 4.273, 5.44], [1.999, 6.768, 2.395], [7.921, 6.458, 7.261]]}}, "run_times": ["r²SCAN response to a field in our DFT code, 4 runs (99 to 101 atoms): 25 to 32 s each on one H100."]}